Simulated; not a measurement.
{"formula": "Ba2RhIrO6", "space_group": "C2/m", "property": "band gap", "method": {"name": "HSE06, without phonons or spin–orbit coupling", "program": "The DFT code (and the DFT code for the ground state's spin–orbit coupling)", "known_error": "In our one test on a magnet of a 4d or 5d metal HSE06's gap was about 2 eV wider than the measured one, and in 44 magnetic insulators of 3d metals it missed by 0.7 eV on average."}, "notes": ["Whether the gap is direct is judged in the zone of the magnetic cell, which is twice as large as the crystal's primitive cell and folds its bands.", "HSE06 with spin–orbit coupling isn't set up here for magnets.", "Spin–orbit coupling, which is left out, may change this gap.", "An atomic sphere holds only a third to three quarters of a 4d or 5d ion's spin.", "The remaining notes are on the crystal's structure and ground state.", "The ground state's two gaps alone don't show whether spin–orbit coupling has inverted the bands.", "The magnetic orders were compared without spin–orbit coupling, which is strong on Ir, and can change which is lowest.", "r²SCAN can choose the wrong magnetic order, or give one to a crystal that really has none."], "caution": "Some of these results are doubtful; see the notes after them.", "structure": {"cell": {"a": 9.932, "b": 5.782, "c": 10.352, "beta": 111.31}, "sites": [["Ba", "4i", 0.1275, 0, 0.3777], ["Ba", "4i", 0.2804, 0, 0.8577], ["Rh", "4i", 0.4155, 0, 0.2264], ["Ir", "2a", 0, 0, 0], ["Ir", "2d", 0, 0.5, 0.5], ["O", "4i", 0.2142, 0, 0.0783], ["O", "4i", 0.3844, 0, 0.619], ["O", "8j", 0.005, 0.2382, 0.8642], ["O", "8j", 0.1205, 0.2704, 0.6406]], "relaxed_in": "r²SCAN", "starting_structure": "a calculated one from the Alexandria database"}, "values": {"band_gap_eV": 0.81, "gap_type": "direct", "least_direct_gap_eV": 0.81, "band_gap_with_spin_orbit_eV": null, "sizes_of_the_largest_moments_within_atomic_spheres_μB": {"Ir": 0.86, "O": 0.17, "Rh": 0.12}}, "ground_state": {"method": "r²SCAN", "program": "The DFT code, and the DFT code for spin–orbit coupling, in r²SCAN's locally collinear form", "energy_above_hull_meV_per_atom": 3, "band_gap_eV": 0.07, "band_gap_with_spin_orbit_eV": 0.14, "magnetic_order": "antiferromagnetic"}, "notes_on_the_results": {"notes": ["HSE06 can hold up moments and open a false gap in a compound of a 4d or 5d metal that is really a metal, as many ruthenates and molybdates are.", "The remaining notes are on the crystal's structure and ground state.", "The crystal's relaxation began in space group R-3m with 20 atoms in the primitive cell, and didn't keep that symmetry.", "Against the structure on which the magnetic orders were first compared, the lowest one's relaxation strains the crystal by up to 2.4% and shifts atoms by up to 0.48 Å.", "The two runs' gaps are 0.14 eV with the coupling and 0.07 eV without it. The gap with the coupling is given as it stands, so its difference from the ground state's own gap includes the change of PAW data. With the coupling, single spins ended up to 75° from their starting order and axis, so its changes include that.", "With spin–orbit coupling, Ir's spin density can point many ways within each atom, and r²SCAN has no unique form for that. The run with it takes the locally collinear form, which follows the spin's direction at each point. The gap and Ir's spin can depend strongly on that choice, and on the code. The projected form, which is the DFT code's default and takes only the spin along one axis, tends to give narrower gaps, and the multicollinear form wider ones. None is known to be the most accurate."]}, "run_times": {"this_property": ["HSE06 single point with band energies, 3 runs (40 atoms, 18 k-points, spin-polarised): from 93 s (bands at 8 k-points) to 1.7 min (bands at 5 k-points) on 32 vCPUs (Intel Xeon), summing to 4.9 min.", "PBEsol+U single point, 7 runs (40 atoms, 9 k-points, spin-polarised): 24 s to 1.9 min each on 4 vCPUs (Intel Xeon), summing to 5.5 min.", "PBEsol+U search for the lowest filling of the orbitals (40 atoms, 9 k-points, spin-polarised, light settings): 6.8 min on 4 vCPUs (Intel Xeon).", "Together these used 3.4 vCPU-hours."]}}